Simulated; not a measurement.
{"material": "amorphous SiO₂/largely crystalline HfO₂ with an oxide layer of Ag", "family": "dipole layers between amorphous silica and largely crystalline hafnia", "design": {"dopant": "Ag", "codopant": null, "share": 50}, "added_cations_1e14_per_cm2": {"Ag": 7.26}, "method": "Learned potentials made this structure. NEP89 quenched the two films, and PET-MAD relaxed them, and then, with every mass set to 25 u, melted the middle of the stack at 5000 K, held it at 3200 K for 4.5 ps, cooled it to 1400 K in 9 ps and then to 100 K, and relaxed it. r²SCAN at 500 eV (PAW, Γ point, dipole correction) then relaxed it for up to 12 steps, towards 0.12 eV/Å. Atoms tagged 0 stayed where the potentials put them, and those tagged 2 moved as one body. The undoped stacks' and crystalline oxides' values were calculated beforehand in the DFT code, with the same PAW files. A threshold shift is the vacuum step of a blank, which is the same stack with a layer of HfO₂, less this stack's.", "check_against_measurements": "This method missed its check: for six elements, differences between mean shifts were 0.32 V off, where 0.25 was allowed and predicting no change gives 0.44. That supports a large change's direction, and not its size. The other quantities are unchecked. No measured shift was compared for Ag.", "limits": "There is no silicon channel, gate metal or fixed charge, and the layer was put at the interface by hand. The potentials have no explicit long-range electrostatics. PET-MAD's energies favour large dipoles more than r²SCAN's do, so it probably exaggerates differences between layers. The slab's free faces can set its gap. The melt's height is fixed by an assumed volume for each oxide, which the added thickness mostly repeats.", "note": "This is one small glass. Its step scatters from glass to glass by 0.6 to 1.2 V, depending on the layer, so only the mean of many is a prediction. A state's shares are as the DFT code divides it among the atoms, and another division would give other shares.", "zero_of_the_shifts": "The blank only adds HfO₂ to HfO₂, which should shift nothing, yet its vacuum step lies 0.26 ± 0.05 V from that of the stack with no layer, for an unknown cause. So the zero of these shifts is unsure by about that much, and those from the blank were mostly more negative than the measured ones.", "threshold_shift_of_all_cells_V": {"mean": -0.943, "standard_error": 0.082, "cells": 121, "mean_from_the_stack_with_no_layer": -0.669}, "r2SCAN": {"vacuum_step_hafnia_less_silica_eV": -0.666, "slab_gap_eV": 2.112, "highest_filled_state_shares": {"Si": 0.01, "O": 0.41, "Hf": 0.02, "Ag": 0.56}, "lowest_empty_state_shares": {"Si": 0.02, "O": 0.4, "Hf": 0.04, "Ag": 0.53}, "threshold_shift_V": -0.582, "largest_force_left_eV_per_angstrom": 0.08, "dopants": {"Ag": {"effective_coordination_number": 2.65, "oxygen_bond_angstrom": 2.243, "share_of_its_oxygens_on_Si": 0.27, "share_of_its_oxygens_on_Hf": 0.73}}, "Si_O_Si_bridges": 46, "oxygens_on_one_Si": 4, "O_O_bonds": 0}, "structure_from_the_learned_potentials": {"cell_angstrom": [10.5, 10.5, 28.0], "elements": "Si O O O O O O Si O Si O O Si O Si Si O O O O O O O Si O Si Si Si O Si O O Si O Si O O O Si Si O O O O O O Si Si O O O O O O Si Si O O O O O Si Si O O O O Si O Si O Si Hf O O Hf O O Hf Hf Hf O O Hf O O Hf O O O O O O Hf Hf O O Hf O O O O O O O O Hf O O Hf O O Hf Hf O O Hf O O O O O O Hf O Hf O O O Hf O O O Hf Hf Hf Hf O O O O O Hf Hf O O Ag Ag Ag O O Ag Ag Ag Ag Ag", "tags": "111010101010111010011001010101100011111010010110000111001101001101000001211112221112221121212212111211121112221221221211222121111212212121212222111111111111", "positions_angstrom": [[6.71, 4.054, 12.574], [3.691, 1.642, 12.318], [10.309, 3.848, 11.279], [4.388, 4.452, 5.939], [2.431, 7.748, 11.896], [7.135, 4.186, 5.872], [2.617, 10.12, 11.03], [8.097, 5.47, 6.248], [7.14, 2.586, 12.088], [2.338, 1.19, 5.684], [6.529, 1.547, 9.65], [5.652, 2.505, 7.317], [5.702, 7.497, 9.504], [7.086, 6.653, 9.64], [9.124, 4.902, 11.166], [0.326, 8.301, 8.309], [8.124, 8.19, 11.671], [5.387, 7.601, 7.917], [7.51, 8.94, 6.85], [7.396, 0.131, 11.653], [1.745, 9.191, 17.126], [2.685, 3.723, 7.652], [7.8, 0.941, 7.441], [0.069, 2.434, 10.506], [9.202, 10.196, 5.295], [7.566, 1.536, 10.914], [0.176, 9.542, 5.626], [2.484, 6.373, 12.741], [9.549, 5.746, 5.547], [2.705, 1.248, 11.148], [9.782, 6.351, 10.978], [5.148, 8.707, 5.655], [6.307, 1.23, 8.088], [0.181, 9.492, 7.24], [1.711, 8.809, 10.924], [5.583, 4.571, 11.504], [9.484, 8.289, 9.245], [4.567, 6.663, 10.315], [7.349, 5.234, 8.932], [5.132, 10.328, 5.911], [8.133, 4.942, 12.488], [1.743, 5.409, 5.711], [5.978, 4.854, 8.153], [4.2, 6.262, 13.102], [0.517, 6.892, 7.518], [3.165, 1.843, 9.654], [4.37, 5.613, 11.523], [0.481, 6.482, 5.944], [0.49, 7.967, 5.159], [2.345, 2.781, 5.226], [3.814, 0.568, 5.366], [5.968, 8.89, 10.276], [1.585, 8.434, 9.34], [9.113, 1.7, 10.445], [2.765, 4.144, 6.081], [6.256, 7.944, 6.586], [8.057, 4.33, 10.067], [5.916, 8.829, 12.968], [8.501, 5.274, 7.823], [1.142, 1.661, 11.426], [6.557, 0.323, 5.248], [7.849, 10.387, 6.179], [6.792, 9.145, 11.679], [0.168, 8.844, 11.49], [1.267, 0.123, 5.054], [0.766, 2.628, 9.058], [5.297, 0.058, 7.537], [2.272, 2.344, 8.397], [1.971, 1.234, 7.267], [5.749, 4.013, 6.763], [7.004, 6.656, 5.968], [9.469, 7.948, 10.834], [9.981, 2.238, 22.511], [7.235, 0.488, 19.296], [7.134, 4.037, 19.297], [8.394, 7.599, 17.353], [2.247, 2.26, 17.424], [3.583, 3.987, 22.937], [2.141, 7.485, 21.416], [4.732, 5.735, 22.504], [3.017, 4.147, 17.598], [1.906, 0.369, 19.236], [4.029, 6.02, 18.299], [9.979, 5.737, 22.519], [5.981, 5.736, 20.919], [6.023, 0.485, 22.885], [0.565, 2.215, 18.757], [3.675, 0.522, 15.609], [8.832, 7.488, 22.946], [6.868, 7.469, 19.053], [8.835, 0.494, 22.946], [3.806, 4.325, 15.675], [8.832, 3.986, 22.941], [4.73, 9.232, 22.509], [2.889, 7.45, 17.38], [0.731, 9.23, 20.934], [1.401, 6.259, 13.858], [5.054, 5.734, 15.184], [1.632, 5.698, 17.227], [0.774, 3.989, 22.884], [7.056, 9.416, 17.192], [2.782, 5.182, 11.588], [9.878, 0.486, 19.203], [3.259, 9.234, 21.122], [1.81, 7.523, 19.248], [9.355, 5.822, 17.201], [0.27, 5.676, 18.827], [8.51, 2.238, 21.122], [0.775, 0.487, 22.884], [7.396, 7.487, 21.412], [6.399, 5.979, 16.736], [3.583, 7.485, 22.936], [9.982, 9.236, 22.521], [5.924, 5.583, 18.685], [8.509, 9.239, 21.135], [3.255, 5.736, 21.12], [0.494, 9.196, 18.84], [0.738, 2.236, 20.928], [9.971, 3.877, 18.951], [7.183, 1.979, 17.093], [0.729, 5.74, 20.932], [3.262, 2.234, 21.127], [6.024, 3.992, 22.884], [6.134, 2.281, 18.798], [3.584, 0.483, 22.94], [5.869, 9.415, 18.803], [1.948, 4.045, 19.314], [9.614, 9.286, 17.264], [4.169, 8.904, 17.99], [7.397, 0.488, 21.418], [4.847, 3.686, 18.265], [8.508, 5.738, 21.131], [6.023, 7.482, 22.88], [8.632, 0.509, 17.636], [7.394, 3.988, 21.412], [3.096, 0.298, 17.452], [4.73, 2.235, 22.516], [9.727, 7.502, 19.008], [5.984, 2.242, 20.934], [9.953, 1.849, 17.06], [0.773, 7.488, 22.894], [5.984, 9.231, 20.927], [2.145, 3.985, 21.411], [2.146, 0.484, 21.413], [6.201, 4.361, 14.053], [4.777, 0.756, 18.555], [4.386, 10.297, 13.658], [6.554, 9.123, 15.03], [8.534, 3.825, 16.781], [3.863, 7.214, 15.66], [8.592, 7.871, 15.363], [0.324, 8.062, 14.934], [0.083, 5.315, 15.366], [3.6, 2.862, 14.059], [5.619, 1.44, 15.683], [8.332, 6.44, 13.972]]}, "structure_after_r2SCAN": {"cell_angstrom": [10.5, 10.5, 28.0], "elements": "Si O O O O O O Si O Si O O Si O Si Si O O O O O O O Si O Si Si Si O Si O O Si O Si O O O Si Si O O O O O O Si Si O O O O O O Si Si O O O O O Si Si O O O O Si O Si O Si Hf O O Hf O O Hf Hf Hf O O Hf O O Hf O O O O O O Hf Hf O O Hf O O O O O O O O Hf O O Hf O O Hf Hf O O Hf O O O O O O Hf O Hf O O O Hf O O O Hf Hf Hf Hf O O O O O Hf Hf O O Ag Ag Ag O O Ag Ag Ag Ag Ag", "tags": "111010101010111010011001010101100011111010010110000111001101001101000001211112221112221121212212111211121112221221221211222121111212212121212222111111111111", "positions_angstrom": [[6.703, 4.011, 12.509], [3.724, 1.633, 12.253], [10.308, 3.799, 11.283], [4.388, 4.452, 5.939], [2.455, 7.702, 11.842], [7.135, 4.186, 5.872], [2.633, 10.093, 11.009], [8.097, 5.47, 6.248], [7.16, 2.544, 12.063], [2.338, 1.19, 5.684], [6.538, 1.521, 9.649], [5.652, 2.505, 7.317], [5.722, 7.483, 9.489], [7.101, 6.63, 9.636], [9.136, 4.863, 11.134], [0.326, 8.301, 8.309], [8.139, 8.162, 11.638], [5.387, 7.601, 7.917], [7.51, 8.94, 6.85], [7.398, 0.092, 11.659], [1.668, 9.156, 16.92], [2.685, 3.723, 7.652], [7.8, 0.941, 7.441], [0.074, 2.395, 10.498], [9.202, 10.196, 5.295], [7.58, 1.487, 10.907], [0.176, 9.542, 5.626], [2.495, 6.297, 12.638], [9.549, 5.746, 5.547], [2.721, 1.221, 11.112], [9.795, 6.311, 10.936], [5.148, 8.707, 5.655], [6.307, 1.23, 8.088], [0.181, 9.492, 7.24], [1.73, 8.78, 10.906], [5.606, 4.52, 11.402], [9.488, 8.283, 9.238], [4.584, 6.64, 10.264], [7.354, 5.213, 8.931], [5.132, 10.328, 5.911], [8.115, 4.913, 12.421], [1.743, 5.409, 5.711], [5.978, 4.854, 8.153], [4.208, 6.19, 12.998], [0.517, 6.892, 7.518], [3.176, 1.825, 9.627], [4.385, 5.552, 11.432], [0.481, 6.482, 5.944], [0.49, 7.967, 5.159], [2.345, 2.781, 5.226], [3.814, 0.568, 5.366], [6.009, 8.886, 10.22], [1.594, 8.433, 9.316], [9.126, 1.644, 10.43], [2.765, 4.144, 6.081], [6.256, 7.944, 6.586], [8.082, 4.284, 10.026], [5.881, 8.719, 12.869], [8.501, 5.274, 7.823], [1.154, 1.613, 11.397], [6.557, 0.323, 5.248], [7.849, 10.387, 6.179], [6.804, 9.103, 11.64], [0.19, 8.799, 11.479], [1.267, 0.123, 5.054], [0.768, 2.62, 9.054], [5.297, 0.058, 7.537], [2.272, 2.344, 8.397], [1.971, 1.234, 7.267], [5.749, 4.013, 6.763], [7.004, 6.656, 5.968], [9.487, 7.913, 10.821], [9.895, 2.217, 22.313], [7.166, 0.474, 19.103], [7.069, 4.012, 19.099], [8.316, 7.546, 17.222], [2.189, 2.243, 17.246], [3.497, 3.966, 22.74], [2.055, 7.464, 21.218], [4.646, 5.714, 22.306], [2.961, 4.129, 17.42], [1.835, 0.342, 19.037], [3.959, 6.0, 18.126], [9.894, 5.716, 22.322], [5.895, 5.715, 20.721], [5.937, 0.464, 22.688], [0.5, 2.196, 18.553], [3.564, 0.532, 15.408], [8.746, 7.467, 22.749], [6.805, 7.454, 18.895], [8.749, 0.473, 22.748], [3.771, 4.334, 15.529], [8.747, 3.965, 22.744], [4.644, 9.212, 22.312], [2.829, 7.429, 17.188], [0.645, 9.21, 20.737], [1.413, 6.138, 13.745], [5.041, 5.727, 15.062], [1.582, 5.683, 17.021], [0.688, 3.968, 22.686], [6.979, 9.391, 17.022], [2.798, 5.135, 11.458], [9.808, 0.476, 19.014], [3.173, 9.213, 20.924], [1.746, 7.502, 19.05], [9.32, 5.808, 17.008], [0.216, 5.645, 18.626], [8.424, 2.217, 20.924], [0.689, 0.466, 22.686], [7.31, 7.466, 21.215], [6.377, 5.984, 16.609], [3.497, 7.464, 22.739], [9.896, 9.216, 22.324], [5.843, 5.558, 18.534], [8.424, 9.218, 20.937], [3.169, 5.715, 20.923], [0.424, 9.167, 18.649], [0.652, 2.215, 20.731], [9.902, 3.852, 18.739], [7.114, 1.949, 16.887], [0.643, 5.719, 20.735], [3.176, 2.213, 20.93], [5.938, 3.971, 22.687], [6.077, 2.264, 18.594], [3.498, 0.462, 22.743], [5.788, 9.41, 18.613], [1.866, 4.037, 19.119], [9.536, 9.25, 17.106], [4.085, 8.893, 17.818], [7.312, 0.467, 21.22], [4.781, 3.67, 18.096], [8.422, 5.718, 20.934], [5.937, 7.461, 22.682], [8.574, 0.481, 17.45], [7.308, 3.968, 21.215], [3.022, 0.273, 17.258], [4.644, 2.214, 22.319], [9.661, 7.466, 18.843], [5.898, 2.221, 20.736], [9.905, 1.807, 16.855], [0.688, 7.467, 22.696], [5.898, 9.21, 20.73], [2.059, 3.964, 21.214], [2.061, 0.463, 21.216], [6.176, 4.316, 13.973], [4.717, 0.743, 18.333], [4.311, 10.17, 13.519], [6.467, 9.111, 14.905], [8.507, 3.796, 16.529], [3.854, 7.219, 15.494], [8.511, 7.869, 15.236], [0.262, 7.986, 14.869], [0.048, 5.168, 15.163], [3.549, 2.84, 13.976], [5.556, 1.376, 15.474], [8.293, 6.389, 13.911]]}, "run_times": ["melt and quench of 2 cells with the learned potential PET-MAD, 64 runs (156 atoms): 2,082 to 5,046 s each on 4 vCPUs (AMD EPYC, Intel Xeon).", "r²SCAN relaxation, 124 runs (156 atoms): 103 to 966 s each on 16 vCPUs (AMD EPYC, Intel Xeon).", "HSE06 single point, 4 runs (156 atoms): 426 to 676 s each on 16 vCPUs (AMD EPYC, Intel Xeon)."]}